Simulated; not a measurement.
{"formula": "C13H11F6N4P", "space_group": "P2_1/m", "property": "orbital make-up of the electronic states", "method": {"name": "r²SCAN+rVV10, with Löwdin's projections of the states", "program": "our DFT code", "known_error": "In our tests on 61 crystals, our DFT code and VASP agreed within 0.05 eV on a centre and 1 point on a share nine times in ten, but another choice of orbitals often changes a share by 10 to 60% of itself, and typically moves a centre by 0.1 eV, or by 0.3 for an early metal's d and 0.7 for a metal's p."}, "notes": ["Our DFT code projects the states on free atoms' orbitals, made orthogonal by Löwdin's method, and our own script averages over energy, so counts and shares are approximate.", "A shell's centre is the mean energy of the middle 80% of its filled states, over all its element's atoms, and its marks are the means around their 10% and 90% points. Its count includes its share of the bonds, so a formally empty shell has one too.", "Energies are from the valence-band top, and states are counted down to −12 eV. A shell may have gaps between its marks, so its centre is a mean and needn't be a level. Weight in a distant band can pull a mark far out, and the centre too.", "The shares of the highest filled and the lowest empty state are means over any states that are degenerate with them. Those within 0.3 eV can differ, since a flatter band nearby can outweigh that state.", "The rest of the states lies in shells that aren't named, such as most elements' outer s, or in no orbital, as between the atoms.", "The remaining notes are on the crystal's structure and ground state.", "In a crystal of molecules, the gap in r²SCAN+rVV10 was typically 35 to 45% narrower than by G₀W₀ in our tests."], "caution": "Some of these results are doubtful; see the notes after them.", "structure": {"cell": {"a": 6.145, "b": 16.186, "c": 6.897, "beta": 103.63}, "sites": [["C", "2e", 0.078, 0.25, 0.2594], ["C", "4f", 0.0303, 0.099, 0.2824], ["C", "4f", 0.0953, 0.0327, 0.7523], ["C", "4f", 0.1084, 0.5613, 0.2205], ["C", "4f", 0.1928, 0.7082, 0.601], ["C", "4f", 0.2428, 0.0778, 0.2633], ["C", "4f", 0.2804, 0.5049, 0.2294], ["H", "2e", 0.2084, 0.25, 0.1787], ["H", "4f", 0.1305, 0.6263, 0.1932], ["H", "4f", 0.2317, 0.0755, 0.7555], ["H", "4f", 0.2912, 0.6642, 0.5425], ["H", "4f", 0.3736, 0.1231, 0.2727], ["H", "4f", 0.4425, 0.5243, 0.2103], ["P", "2e", 0.4545, 0.25, 0.8167], ["N", "4f", 0.0232, 0.6833, 0.6882], ["N", "4f", 0.1364, 0.5467, 0.7227], ["F", "2e", 0.1847, 0.25, 0.7737], ["F", "2e", 0.7248, 0.25, 0.8599], ["F", "4f", 0.4435, 0.1794, 0.6475], ["F", "4f", 0.4658, 0.1791, 0.9839]], "relaxed_in": "r²SCAN+rVV10", "starting_structure": "a measured one from the Crystallography Open Database"}, "values": {"filled_shells": {"C 2p": {"electrons_per_atom": 2.7, "centre_eV": -4.66, "lower_mark_eV": -9.4, "upper_mark_eV": -0.7}, "H 1s": {"electrons_per_atom": 0.7, "centre_eV": -5.89, "lower_mark_eV": -9.9, "upper_mark_eV": -3.1}, "P 3p": {"electrons_per_atom": 0.8, "centre_eV": -7.69, "lower_mark_eV": -7.8, "upper_mark_eV": -7.3}, "N 2p": {"electrons_per_atom": 3.3, "centre_eV": -4.61, "lower_mark_eV": -10.1, "upper_mark_eV": -0.6}, "F 2p": {"electrons_per_atom": 5.6, "centre_eV": -4.56, "lower_mark_eV": -7.9, "upper_mark_eV": -2.6}}, "shares_within_0.3_eV_of_the_valence_band_top_percent": {"C 2p": 86, "N 2p": 12, "the rest": 1}, "shares_within_0.3_eV_of_the_conduction_band_bottom_percent": {"C 2p": 72, "N 2p": 24, "the rest": 4}, "shares_of_the_highest_filled_state_percent": {"C 2p": 88, "N 2p": 12}, "shares_of_the_lowest_empty_state_percent": {"C 2p": 73, "N 2p": 23, "the rest": 3}}, "ground_state": {"method": "r²SCAN+rVV10", "program": "our DFT code", "energy_above_hull_meV_per_atom": 213, "magnetic_order": "none"}, "notes_on_the_results": {"notes": ["What a shell has below the lowest energy that is counted, as in the 2s bands of N, O and F, is left out, so its count can be short. That limit may run through a band here, so the marks and centres of N 2p may depend on it.", "The remaining notes are on the crystal's structure and ground state.", "Its volume ends 6% smaller than in the measured structure from which it began. The calculation leaves out thermal and zero-point expansion."]}, "run_times": {"this_property": ["Our DFT code, r²SCAN+rVV10 single point with density of states (70 atoms, 60 k-points, 360-point k-mesh for the density of states): 6.2 min on 16 vCPUs (AMD EPYC)."]}}